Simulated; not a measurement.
{"formula": "MgAu2In", "space_group": "Pm", "property": "orbital make-up of the electronic states", "method": {"name": "r²SCAN, with Löwdin's projections of the states", "program": "our DFT code", "known_error": "In our tests on 61 crystals, our DFT code and VASP agreed within 0.05 eV on a centre and 1 point on a share nine times in ten, but another choice of orbitals often changes a share by 10 to 60% of itself, and typically moves a centre by 0.1 eV, or by 0.3 for an early metal's d and 0.7 for a metal's p."}, "notes": ["Our DFT code projects the states on free atoms' orbitals, made orthogonal by Löwdin's method, and our own script averages over energy, so counts and shares are approximate.", "A shell's centre is the mean energy of the middle 80% of its filled states, over all its element's atoms, and its marks are the means around their 10% and 90% points. Its count includes its share of the bonds, so a formally empty shell has one too.", "Energies are from the Fermi level, and states are counted down to −12 eV, or −17 for In 5s and In 5p. A shell may have gaps between its marks, so its centre is a mean and needn't be a level. Weight in a distant band can pull a mark far out, and the centre too.", "Densities of states are of both spins, and are converged to about 5%, except beside narrow peaks and in dips. Those at the Fermi level are averaged over about 0.1 eV, so beside a steep edge they take in its tail.", "These states are calculated without spin–orbit coupling, which would split Au 5d and In 5p.", "The remaining notes are on the crystal's structure and ground state.", "The crystal's structure is within 0.1 Å of space group Amm2."], "caution": "Some of these results are doubtful; see the notes after them.", "values": {"filled_shells": {"Au 5d": {"electrons_per_atom": 9.7, "centre_eV": -5.0, "lower_mark_eV": -6.2, "upper_mark_eV": -3.7}, "In 5s": {"electrons_per_atom": 1.4, "centre_eV": -5.75, "lower_mark_eV": -8.9, "upper_mark_eV": -1.0}, "In 5p": {"electrons_per_atom": 2.5, "centre_eV": -3.78, "lower_mark_eV": -7.4, "upper_mark_eV": -0.7}}, "states_at_the_fermi_level_per_eV_per_atom": 0.32, "mean_states_per_eV_per_atom_in_ranges_from_the_fermi_level": {"−1.5 to 0 eV": 0.29, "−0.3 to 0 eV": 0.31, "0 to 0.3 eV": 0.32, "0 to 1.5 eV": 0.29}, "shares_at_the_fermi_level_percent": {"In 5p": 30, "In 5s": 11, "Au 5d": 10, "the rest": 49}, "states_at_the_fermi_level_per_eV_per_atom_of_its_element": {"Au 5d": 0.065, "In 5s": 0.14, "In 5p": 0.38}}, "structure": {"cell": {"a": 3.369, "b": 4.402, "c": 5.542, "beta": 107.09}, "sites": [["Mg", "1a", 0, 0, 0], ["Au", "1a", 0.2686, 0, 0.5364], ["Au", "1b", 0.4426, 0.5, 0.8758], ["In", "1b", 0.7014, 0.5, 0.3922]], "relaxed_in": "r²SCAN", "starting_structure": "a calculated one from the Alexandria database"}, "ground_state": {"method": "r²SCAN", "program": "our DFT code", "energy_above_hull_meV_per_atom": 36, "magnetic_order": "none"}, "notes_on_the_results": {"notes": ["Within 1.5 eV of the Fermi level the density of states, per eV and atom and averaged over about 0.1 eV, is highest (0.34) at +0.40 eV. Within 1.5 eV of the Fermi level it is lowest (0.25) at +1.05 eV.", "The rest of the states lies in shells that aren't named, such as most elements' outer s, or in no orbital, as between the atoms. At the Fermi level it is so large that the named shells are a poor description. Most metals' empty p shells aren't projected on, so their neighbours' counts and shares take in part of that weight.", "The remaining notes are on the crystal's structure and ground state.", "Another structure of this formula, one built by analogy with a form of MgAu₂Ga, in space group P6_3/mmc, lies 6 meV per atom below the crystal."]}, "run_times": {"this_property": ["Our DFT code, r²SCAN single point with density of states (4 atoms, 616 k-points, 3,900-point k-mesh for the density of states): 47 s on 16 vCPUs (Intel Xeon)."]}}